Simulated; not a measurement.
{"formula": "C30H26Cu3N4O10", "space_group": "P-1", "property": "effective masses", "method": {"name": "r²SCAN+rVV10 without spin–orbit coupling or phonons, as the bare bands' conductivity masses, averaged over each edge's carriers at 300 K", "program": "The DFT code and BoltzTraP2 26.3.1"}, "notes": ["A carrier's mass is the harmonic mean over directions.", "The distance to the next band is the least at one k-point, among the states within 0.1 eV of the edge.", "A density-of-states mass is that of one band with both spins which would hold as many carriers.", "The moments are held in their order, which a real crystal may have lost at 300 K. Another order, even of nearly the same energy, can halve or double a heavy mass.", "Values are capped at 50 mₑ. A heavier mass is only rough, and the interpolation's noise can make it far too light.", "Coordinates of k are in the reciprocal axes of the conventional cell.", "The remaining notes are on the crystal's structure and ground state.", "r²SCAN binds monovalent Cu in oxides too weakly against divalent Cu and the metal, by about 0.1 eV for each Cu atom in our test against measurement. So it makes Cu₂O unstable against CuO and Cu, though the real one is stable.", "Without a U, the gap in r²SCAN+rVV10 of a compound with moments on an open d shell can be several times too narrow.", "r²SCAN+rVV10 can choose the wrong magnetic order, or give one to a crystal that really has none."], "caution": "Some of these results are doubtful; see the notes after them.", "structure": {"cell": {"a": 7.756, "b": 10.124, "c": 10.158, "alpha": 112.21, "beta": 94.37, "gamma": 106.36}, "sites": [["N", "2i", 0.155, 0.1543, 0.1969], ["N", "2i", 0.3031, 0.1283, 0.2542], ["H", "2i", 0.1066, 0.5517, 0.4133], ["H", "2i", 0.0596, 0.8355, 0.3142], ["H", "2i", 0.0715, 0.3195, 0.9176], ["H", "2i", 0.1425, 0.9982, 0.698], ["H", "2i", 0.1658, 0.3739, 0.6088], ["H", "2i", 0.2494, 0.3725, 0.3553], ["H", "2i", 0.2971, 0.3673, 0.8845], ["H", "2i", 0.2646, 0.2298, 0.4613], ["H", "2i", 0.3157, 0.1593, 0.9313], ["H", "2i", 0.2619, 0.3793, 0.0591], ["H", "2i", 0.2797, 0.7235, 0.1817], ["H", "2i", 0.4504, 0.5568, 0.7937], ["H", "2i", 0.4451, 0.2771, 0.6791], ["Cu", "1a", 0, 0, 0], ["Cu", "2i", 0.4024, 0.9902, 0.1224], ["C", "2i", 0.0127, 0.6688, 0.7658], ["C", "2i", 0.0142, 0.5251, 0.6703], ["C", "2i", 0.1394, 0.2872, 0.2641], ["C", "2i", 0.1667, 0.7648, 0.8781], ["C", "2i", 0.1683, 0.4853, 0.6817], ["C", "2i", 0.1777, 0.8293, 0.3727], ["C", "2i", 0.2081, 0.3142, 0.942], ["C", "2i", 0.2047, 0.8855, 0.5218], ["C", "2i", 0.3031, 0.7683, 0.2993], ["C", "2i", 0.3272, 0.7255, 0.8865], ["C", "2i", 0.3267, 0.5862, 0.7871], ["C", "2i", 0.3538, 0.181, 0.3954], ["C", "2i", 0.3611, 0.8857, 0.605], ["C", "2i", 0.455, 0.7662, 0.3762], ["C", "2i", 0.4874, 0.824, 0.5302], ["O", "2i", 0.0861, 0.9446, 0.5942], ["O", "2i", 0.1742, 0.8962, 0.9812], ["O", "2i", 0.1935, 0.1596, 0.8974], ["O", "2i", 0.3774, 0.9461, 0.7447], ["O", "2i", 0.4723, 0.8293, 0.989]], "relaxed_in": "r²SCAN+rVV10", "starting_structure": "a measured one from the Crystallography Open Database"}, "values": {"electron_mass_mₑ": 30, "electron_masses_by_direction_mₑ": {"at 2° from [101]": 12, "at 16° from [011]": "over 50", "at 17° from [110]": "over 50"}, "electron_density_of_states_mass_mₑ": 7.3, "effective_density_of_conduction_states_at_300_K_per_cm3": 4.9e+20, "conduction_bottom_at": "zone-boundary point k = (0.5, 0, −0.5)", "distance_to_the_next_conduction_band_of_its_spin_eV": 0.63, "distance_to_the_conduction_bottom_of_the_other_spin_eV": 0.26, "hole_mass_mₑ": 7.1, "hole_masses_by_direction_mₑ": {"at 4° from [111]": 3.0, "at 13° from [11−1]": 15, "at 5° from [1−10]": 40}, "hole_density_of_states_mass_mₑ": 4.9, "effective_density_of_valence_states_at_300_K_per_cm3": 2.7e+20, "valence_top_at": "zone-boundary point k = (0.5, −0.5, 0)", "distance_to_the_next_valence_band_of_its_spin_eV": 0.12, "distance_to_the_valence_top_of_the_other_spin_eV": 0.06}, "ground_state": {"method": "r²SCAN+rVV10", "program": "dft", "energy_above_hull_meV_per_atom": 274, "magnetic_order": "ferrimagnetic", "kind_of_order_is_decided_in_this_method": false}, "notes_on_the_results": {"notes": ["Electrons, whose edge lies at the zone-boundary point k = (0.5, 0, −0.5): 11.7 mₑ at 2° from [101], 78 at 16° from [011] and 460 at 17° from [110], with a harmonic mean of 29.9. Their density-of-states mass, that of one band with both spins which would hold as many carriers as all their valleys do, is 7.29 mₑ. At the edge's own wavevector, the next band of its spin lies 0.81 eV higher. Among the states within 0.1 eV of the edge, that vertical distance falls to about 0.63 eV. The other spin's edge lies about 0.26 eV higher.", "HSE06 puts the conduction bottom at zone-boundary point k = (0, 0.5, 0), so the electrons' masses may differ from these.", "The gap of these bands, 0.79 eV, is well under HSE06's, 2.07, but HSE06 can overstate the gaps of such compounds, so either may be the nearer.", "The remaining notes are on the crystal's structure and ground state.", "Its volume ends 6% smaller than in the measured structure from which it began. The calculation leaves out thermal and zero-point expansion.", "The magnetic order is undecided, since the lowest states are too close to rank with confidence."], "on_the_method": {"known_error": "We have no test on magnets or on bands as narrow as its electrons' and holes', whose masses depend strongly on the functional, and whose real carriers often hop as small polarons."}}, "run_times": {"this_property": ["r²SCAN+rVV10 single point with band energies, 4 runs (73 atoms, 96 k-points, spin-polarised): from 1.7 min (bands at 42 k-points) to 7.7 min (bands at 320 k-points) on 16 vCPUs (AMD EPYC), summing to 17 min.", "BoltzTraP2, band interpolation and Boltzmann transport (73 atoms, 11 bands, 287 irreducible k-points): 3 s on 4 vCPUs (AMD EPYC).", "Together these used 4.5 vCPU-hours."]}}